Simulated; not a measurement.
{"formula": "Ba2TaMoO6", "space_group": "Fm-3m", "property": "orbital make-up of the electronic states", "method": {"name": "r²SCAN+U (U = 2.7 eV on Mo), with Löwdin's projections of the states", "program": "our DFT code", "known_error": "In our tests on eleven compounds of Cr to Ni, VASP's U, which acts on other orbitals than our DFT code's, gave the d states 1 to 9 points more of the valence edge, in one made the lowest empty state another band's, and moved the d states' centre up by up to 0.4 eV and the anion's p down by up to 0.6 in the five where those were compared, while another choice of orbitals often changes a share by 10 to 60% of itself."}, "notes": ["Our DFT code projects the states on free atoms' orbitals, made orthogonal by Löwdin's method, and our own script averages over energy, so counts and shares are approximate.", "A shell's centre is the mean energy of the middle 80% of its filled states, over all its element's atoms, and its marks are the means around their 10% and 90% points. Its count includes its share of the bonds, so a formally empty shell has one too.", "What a shell has below the lowest energy that is counted, as in the 2s bands of N, O and F, is left out, so its count can be short.", "Energies are from the valence-band top, and states are counted down to −12 eV, or −17 for Ba 5p. A shell may have gaps between its marks, so its centre is a mean and needn't be a level. Weight in a distant band can pull a mark far out, and the centre too.", "The U lowers the filled states of the shell that it acts on and raises the empty ones, so these figures depend on its size.", "The shares of the highest filled and the lowest empty state are means over any states that are degenerate with them. Those within 0.3 eV can differ, since a flatter band nearby can outweigh that state.", "The rest of the states lies in shells that aren't named, such as most elements' outer s, or in no orbital, as between the atoms. Most metals' empty p shells aren't projected on, so their neighbours' counts and shares take in part of that weight.", "The empty d shell of Ba is projected on for the shares, and not for the counts.", "The d shell of Ba is wide enough to take in part of the neighbours' states, so its weight in the filled states can be too high.", "These states are calculated without spin–orbit coupling, which would split Ba 5p and Ta 5d.", "The remaining notes are on the crystal's structure and ground state.", "The gap in r²SCAN+U may be too narrow, but a U on Mo or W can also open a gap in a crystal that is really a metal.", "r²SCAN+U can choose the wrong magnetic order, or give one to a crystal that really has none."], "caution": "The crystal's structure or ground state is in some doubt; see the notes after the results.", "values": {"filled_shells": {"Ba 5p": {"electrons_per_atom": 5.9, "centre_eV": -12.2, "lower_mark_eV": -12.5, "upper_mark_eV": -10.8}, "Ta 5d": {"electrons_per_atom": 2.4, "centre_eV": -5.13, "lower_mark_eV": -6.2, "upper_mark_eV": -3.1}, "Mo 4d": {"electrons_per_atom": 4.0, "centre_eV": -3.2, "lower_mark_eV": -5.9, "upper_mark_eV": -0.5}, "O 2p": {"electrons_per_atom": 5.0, "centre_eV": -3.81, "lower_mark_eV": -5.9, "upper_mark_eV": -2.2}}, "shares_within_0.3_eV_of_the_valence_band_top_percent": {"Mo 4d": 52, "O 2p": 45, "Ba 5d": 2, "the rest": 2}, "shares_within_0.3_eV_of_the_conduction_band_bottom_percent": {"Ta 5d": 48, "Mo 4d": 39, "Ba 5d": 7, "O 2p": 5, "the rest": 2}, "shares_of_the_highest_filled_state_percent": {"Mo 4d": 51, "O 2p": 47, "Ba 5d": 1, "the rest": 1}, "shares_of_the_lowest_empty_state_percent": {"Ta 5d": 48, "Mo 4d": 40, "Ba 5d": 8, "O 2p": 3, "the rest": 1}}, "structure": {"cell": {"a": 8.233}, "sites": [["Ba", "8c", 0.25, 0.25, 0.25], ["Ta", "4a", 0, 0, 0], ["Mo", "4b", 0.5, 0.5, 0.5], ["O", "24e", 0.242, 0, 0]], "relaxed_in": "r²SCAN+U (U = 2.7 eV on Mo)", "starting_structure": "a calculated one from the Alexandria database"}, "ground_state": {"method": "r²SCAN+U", "program": "our DFT code", "energy_above_hull_meV_per_atom": 0, "magnetic_order": "antiferromagnetic"}, "notes_on_the_results": {"notes": ["The highest energy at which Ba 5p holds most of the states is −11.93 eV, and the next band begins 5.25 eV above that.", "The remaining notes are on the crystal's structure and ground state.", "The lowest calculated mixture of competing phases rests on the fitted energy of Mo, with which that metal's compounds are usually off by 0.1 eV for each of its atoms, and seldom by over 0.3. Alloys and other metal-rich compounds of Mo are left out in r²SCAN+U, and one of them might lower the mixture."]}, "run_times": {"this_property": ["Our DFT code, r²SCAN+U single point with density of states, 2 runs (20 atoms, 75 k-points, 700-point k-mesh for the density of states, spin-polarised): 40 to 41 s each on 16 vCPUs (AMD EPYC).", "Of these, the runs added for the analysis of the shells (methods run: r²SCAN+U) used 11 vCPU-minutes.", "Of these, the runs added for the analysis of the band edges (methods run: r²SCAN+U) used 11 vCPU-minutes.", "A calculation may also rest on runs that weren't added for it."]}}